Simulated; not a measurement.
{"formula": "Pt3AuZn6", "space_group": "P2_1/m", "property": "plasma frequency and Fermi velocity", "method": {"name": "r²SCAN", "program": "The DFT code and BoltzTraP2 26.3.1", "known_error": "In our tests on 28 metals, its plasma frequencies missed the measured ones by 13% in the median and were mostly too high, most of all in the magnets Fe and FeSn, at 1.7 and 2.6 times the measured."}, "notes": ["BoltzTraP2 interpolated the bands from 11361 irreducible k-points. The sums over the Fermi surface are at 300 K, without spin–orbit coupling. The plasma frequency is Drude's, unscreened. All electrons are taken to have one mean free path λ, which isn't calculated. Correlations that make electrons heavier are left out."], "values": {"plasma_frequency_eV": 5.72, "rms_fermi_velocity_1e5_m_per_s": 8.03, "resistivity_times_mean_free_path_1e-16_ohm_m2": 13.2, "lowest_plasma_frequency_eV": 4.11, "highest_plasma_frequency_eV": 7.55, "resistivity_times_mean_free_path_along_best_axis_1e-16_ohm_m2": 7.96, "resistivity_times_mean_free_path_along_worst_axis_1e-16_ohm_m2": 22.9}, "structure": {"cell": {"a": 7.252, "b": 4.48, "c": 9.469, "beta": 109.76}, "sites": [["Pt", "2e", 0.0858, 0.25, 0.2188], ["Pt", "2e", 0.3031, 0.25, 0.022], ["Pt", "2e", 0.671, 0.25, 0.6311], ["Au", "2e", 0.8788, 0.25, 0.4236], ["Zn", "2e", 0.0776, 0.25, 0.7298], ["Zn", "2e", 0.2881, 0.25, 0.5158], ["Zn", "2e", 0.4846, 0.25, 0.3233], ["Zn", "2e", 0.5011, 0.25, 0.835], ["Zn", "2e", 0.6975, 0.25, 0.1288], ["Zn", "2e", 0.8955, 0.25, 0.928]], "relaxed_in": "r²SCAN", "starting_structure": "a calculated one from the Alexandria database"}, "ground_state": {"method": "r²SCAN", "program": "dft", "energy_above_hull_meV_per_atom": 48, "magnetic_order": "none"}, "notes_on_the_results": {"notes": ["The plasma frequency is 7.55 eV along b, 4.91 at 16° from the normal to the bc plane and 4.11 at 16° from c, with a root mean square of 5.72. On their own k-mesh, these sums have 0.28 states per eV and atom at the Fermi level.", "The resistivity times λ is 7.96 × 10⁻¹⁶ Ω m² along b, 17.4 at 16° from the normal to the bc plane and 22.9 at 16° from c, with a harmonic mean of 13.2."]}, "run_times": {"this_property": ["r²SCAN single point with band energies, 31 runs (20 atoms, 144 k-points): from 37 s (bands at 80 k-points) to 2.7 min (bands at 668 k-points) on 16 vCPUs (Intel Xeon), summing to 50 min.", "BoltzTraP2, band interpolation and Boltzmann transport, 4 runs (20 atoms, 13 bands): from 10 s (198 irreducible k-points) to 18 s (1,480 irreducible k-points) on 4 vCPUs (AMD EPYC), summing to 49 s.", "BoltzTraP2, band interpolation and Boltzmann transport, 2 runs (20 atoms, 13 bands): 51 s (4,005 irreducible k-points) and 5.8 min (11,361 irreducible k-points) on 32 vCPUs.", "Together these used 17 vCPU-hours."]}}